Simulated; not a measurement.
{"formula": "CuC10N2H8I2Cl2", "space_group": "P-1", "property": "Bader charges", "method": {"name": "r²SCAN+rVV10, with Bader's analysis of the density", "program": "our DFT code", "known_error": "In our tests on over 100 crystals, our DFT code's and VASP's mean charges of an element differed by 0.01 e in the median, and by about 0.3 e at most, in perchlorates, where our DFT code's match a calculation with all the electrons."}, "notes": ["Sites are numbered by element in the order of the structure's list, and are given only where an element's atoms differ by 0.05 e or more.", "A Bader charge is not an oxidation state: in a salt it's usually smaller, and in an alloy it also counts how the atoms share the space.", "Our own script averages the atoms' charges, and gives any maximum of the density on a bond between two like atoms of a non-metal or metalloid to those atoms.", "The values leave out spin–orbit coupling.", "The remaining notes are on the crystal's structure and ground state.", "Without a U, the gap in r²SCAN+rVV10 of a compound with moments on an open d shell can be several times too narrow.", "r²SCAN+rVV10 can choose the wrong magnetic order, or give one to a crystal that really has none."], "structure": {"cell": {"a": 4.003, "b": 8.353, "c": 10.055, "alpha": 91.06, "beta": 93.93, "gamma": 99.29}, "sites": [["N", "2i", 0.0341, 0.1717, 0.8649], ["H", "2i", 0.0874, 0.5087, 0.608], ["H", "2i", 0.1297, 0.4488, 0.1716], ["H", "2i", 0.1559, 0.6745, 0.0087], ["H", "2i", 0.2144, 0.0276, 0.7265], ["Cu", "1a", 0, 0, 0], ["C", "2i", 0.0458, 0.5622, 0.1964], ["C", "2i", 0.0604, 0.6856, 0.1059], ["C", "2i", 0.0709, 0.413, 0.6794], ["C", "2i", 0.1426, 0.1452, 0.7444], ["C", "2i", 0.163, 0.264, 0.6493], ["I", "2i", 0.3089, 0.217, 0.4582], ["Cl", "2i", 0.4208, 0.1569, 0.1343]], "relaxed_in": "r²SCAN+rVV10", "starting_structure": "a measured one from the Crystallography Open Database"}, "values": {"mean_charges_e": {"N": -1.31, "H": 0.11, "Cu": 1.05, "C": 0.16, "I": 0.18, "Cl": -0.64}, "charges_of_unlike_sites_e": {"C1": -0.01, "C2": 0.51, "C3": 0.0, "C4": 0.55, "C5": -0.25}, "mean_basin_volumes_Å3": {"N": 12.2, "H": 5.6, "Cu": 11.6, "C": 10.6, "I": 40.5, "Cl": 30.5}}, "ground_state": {"method": "r²SCAN+rVV10", "program": "our DFT code", "energy_above_hull_meV_per_atom": 301, "magnetic_order": "antiferromagnetic"}, "run_times": {"this_property": ["Our DFT code, r²SCAN+rVV10 single point with Bader charges (50 atoms, 80 k-points, spin-polarised): 2.0 min on 16 vCPUs (AMD EPYC)."]}}